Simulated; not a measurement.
{"formula": "Hf2Mo2C3", "space_group": "C2/m", "property": "electric field gradients and quadrupole couplings", "method": {"name": "r²SCAN", "program": "dft", "known_error": "In our tests on 74 crystals, 83 quadrupole couplings of various elements lay typically 10% from the measured ones, and within 25% four times in five, though small ones can be far off."}, "notes": ["The gradients are for atoms at rest. Vzz is the tensor's principal value of largest size. A coupling is the size of eQVzz/h, for the isotope's tabulated quadrupole moment Q (Stone, IAEA, INDC(NDS)-0833, 2021). A site's number counts its element's sites in the structure's order.", "Spin–orbit coupling is left out, which can move the gradients at and beside Hf. In our tests it moved some heavy elements' by next to nothing, and Bi's in Bi₂Se₃ by over half."], "caution": "Some of these results are doubtful; see the notes after them.", "structure": {"cell": {"a": 10.699, "b": 3.181, "c": 5.43, "beta": 105.51}, "sites": [["Hf", "4i", 0.382, 0, 0.146], ["Mo", "4i", 0.1429, 0, 0.3515], ["C", "2a", 0, 0, 0], ["C", "4i", 0.2495, 0, 0.7505]], "relaxed_in": "r²SCAN", "starting_structure": "a calculated one, made by putting other elements into a structure from the Materials Project or the Crystallography Open Database and relaxing it with the learned potential PET-OMat"}, "values": {"sites": {"Hf": {"Vzz_1e21_V_per_m2": 12.3, "asymmetry": 0.02, "Vzz_axis": "towards a neighbouring C", "isotope": "177Hf", "quadrupole_coupling_size_MHz": 1005, "highest_NQR_line_MHz": 215}, "Mo": {"Vzz_1e21_V_per_m2": -10.9, "asymmetry": 0.15, "isotope": "95Mo", "quadrupole_coupling_size_MHz": 5.82, "highest_NQR_line_MHz": 1.74}, "C1": {"Vzz_1e21_V_per_m2": -0.96, "asymmetry": 0.82}, "C2": {"Vzz_1e21_V_per_m2": -0.68, "asymmetry": 0.63}}}, "ground_state": {"method": "r²SCAN", "program": "dft", "energy_above_hull_meV_per_atom": 43, "magnetic_order": "none"}, "notes_on_the_results": {"notes": ["At Mo, C1 and C2, a coarser mesh of k-points may change the gradient by up to a quarter, or by 0.04 × 10²¹ V/m² where it is small.", "Where the asymmetry is near 1, Vzz's sign and axis say little."]}, "run_times": {"this_property": ["r²SCAN single point with electric field gradients, 2 runs (7 atoms): 15 s (2,160 k-points) and 26 s (4,500 k-points) on 16 vCPUs (AMD EPYC)."]}}